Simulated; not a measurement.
{"formula": "CaCeN2", "space_group": "R-3m", "property": "effective masses", "method": {"name": "r²SCAN without spin–orbit coupling or phonons, as the bare bands' conductivity masses, averaged over each edge's carriers at 300 K", "program": "The DFT code and BoltzTraP2 26.3.1"}, "notes": ["A carrier's mass is the harmonic mean over directions.", "The distance to the next band is the least at one k-point, among the states within 0.1 eV of the edge.", "Coordinates of k are in the reciprocal axes of the conventional cell.", "The remaining notes are on the crystal's structure and ground state.", "The gap in r²SCAN is typically 20 to 30% too narrow, by our tests."], "caution": "Some of these results are doubtful; see the notes after them.", "values": {"electron_mass_mₑ": 8.9, "electron_masses_by_direction_mₑ": {"in the ab plane": 14, "along c": 5.1}, "electron_density_of_states_mass_mₑ": 11, "effective_density_of_conduction_states_at_300_K_per_cm3": 9.3e+20, "conduction_bottom_at": "zone-boundary point k = (0, 0, 1.5)", "distance_to_the_next_conduction_band_eV": 0.28, "hole_mass_mₑ": 1.6, "hole_masses_by_direction_mₑ": {"in the ab plane": 1.2, "along c": 4.0}, "hole_density_of_states_mass_mₑ": 4.4, "effective_density_of_valence_states_at_300_K_per_cm3": 2.3e+20, "valence_top_at": "zone-boundary point k = (0, 0.5, 1)", "distance_to_the_next_valence_band_eV": 0.02}, "structure": {"cell": {"a": 3.567, "c": 17.087}, "sites": [["Ca", "3a", 0, 0, 0], ["Ce", "3b", 0, 0, 0.5], ["N", "6c", 0, 0, 0.2406]], "relaxed_in": "r²SCAN", "starting_structure": "a calculated one from the Alexandria database"}, "ground_state": {"method": "r²SCAN", "program": "dft", "energy_above_hull_meV_per_atom": 0, "magnetic_order": "none"}, "notes_on_the_results": {"notes": ["HSE06 puts the conduction bottom at zone-boundary point k = (0, 0.5, 1), so the electrons' masses may differ from these.", "The conduction band may be cerium's 4f, which r²SCAN misplaces.", "The remaining notes are on the crystal's structure and ground state.", "Learned potentials relaxed some other structures of this formula and put them higher, and DFT didn't calculate them, so one may still be lower."], "on_the_method": {"known_error": "We have no test on bands as narrow as its electrons', whose masses depend strongly on the functional, and whose real carriers often hop as small polarons."}}, "run_times": {"this_property": ["r²SCAN single point with band energies, 5 runs (4 atoms, 196 k-points): from 4 s (bands at 255 k-points) to 8 s (bands at 320 k-points) on 4 vCPUs (AMD EPYC), summing to 33 s.", "BoltzTraP2, band interpolation and Boltzmann transport (4 atoms, 7 bands, 607 irreducible k-points): 15 s on 4 vCPUs (Intel Xeon).", "Together these used 3.2 vCPU-minutes."]}}